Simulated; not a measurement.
{"material": "CuAu(101) on NiGe(210) (MnP structure)", "family": "metal films on silicides and a germanide", "design": {"metal": "CuAu(101)", "substrate": "NiGe(210)"}, "interface": "CuAu(101) on NiGe(210) (MnP structure)", "metal_structure": "L1₀", "model": "A clean film on a clean face, at 0 K. It is strained to a common cell with at least six of its atoms to a layer, and never to a smaller one or a multiple of that, even where the two lattices match, so it usually meets the face at many different sites. The work of adhesion is the work to part them, or twice the metal's surface energy if that is less. The contact angle follows from it by the Young–Dupré equation.", "method": "r²SCAN+rVV10 with PAW at 450 eV, in the DFT code. The learned potential PET-MAD searched for the face's reconstruction and the film's placing, and DFT relaxed the lowest that it found, with the ceramic's lower half held and the film's outer layers rigid. There is no dipole correction. Each material's crystal and surface energy, and an insulator's band edges, were calculated once beforehand, and aren't among this design's timed runs.", "check_against_measurements": {"summary": "No measurement of wetting was found for these crystals, so the values are unchecked. On insulating oxides and halides, the same method's changes were 0.73 J/m² off, against 0.84 for predicting none.", "properties": {}}, "warnings": ["The film is perfectly ordered, and none of its elements is let gather at a face. Its contact angle is only formal."], "work_of_adhesion_J_per_m2": 2.4, "work_to_part_J_per_m2": 2.4, "work_to_part_before_sides_relax_J_per_m2": 2.96, "work_to_part_by_PET_MAD_J_per_m2": 1.72, "given_back_as_sides_relax_J_per_m2": {"film": 0.42, "ceramic": 0.14}, "contact_angle_degrees": 45, "metal_surface_energy_J_per_m2": 1.41, "ceramic_surface_energy_mean_of_both_faces_J_per_m2": 1.72, "first_layer_above_highest_ceramic_atom_angstrom": 1.62, "first_layer_to_nearest_ceramic_atom": {"Au–Ge": {"least_angstrom": 2.62, "mean_angstrom": 2.77, "film_atoms": 4, "film_atoms_near_the_least": 4, "near_means_within_angstrom": 0.35}, "Au–Ni": {"least_angstrom": 2.63, "mean_angstrom": 2.63, "film_atoms": 4, "film_atoms_near_the_least": 4, "near_means_within_angstrom": 0.35}, "Cu–Ge": {"least_angstrom": 2.35, "mean_angstrom": 2.42, "film_atoms": 4, "film_atoms_near_the_least": 4, "near_means_within_angstrom": 0.35}, "Cu–Ni": {"least_angstrom": 2.7, "mean_angstrom": 2.74, "film_atoms": 4, "film_atoms_near_the_least": 4, "near_means_within_angstrom": 0.35}}, "in_the_top_angstrom_of_a_cell_of_the_bare_face": "2 Ge and 2 Ni", "area_angstrom2": 50.2, "film_principal_strains": [0.016, -0.0439], "angle_as_laid_between_film_shortest_in_plane_bond_and_face_shortest_repeat_degrees": 56.3, "k_mesh": [5, 3, 1], "crystals": ["NiGe is indexed in Pnma, with a = 5.301 Å, b = 3.433 Å, c = 5.782 Å, as DFT relaxed it. It started from the Crystallography Open Database's entry 9008935, which PET-MAD relaxed first.", "CuAu is indexed in P4/mmm, with a = 2.845 Å, c = 3.533 Å, as DFT relaxed it. It started from the Crystallography Open Database's entry 9004223, which PET-MAD relaxed first."], "structure_relaxed_by_PET_MAD": {"cell_angstrom": [[0.0, 5.782, 0.0], [-8.674, 0.0, 0.0], [0.0, 0.0, 27.293]], "elements": ["Ge", "Ge", "Ni", "Ni", "Ni", "Ni", "Ge", "Ge", "Ge", "Ge", "Ni", "Ni", "Ni", "Ni", "Ge", "Ge", "Ge", "Ge", "Ni", "Ni", "Ni", "Ni", "Ge", "Ge", "Ge", "Ge", "Ni", "Ni", "Ni", "Ni", "Ge", "Ge", "Cu", "Cu", "Cu", "Cu", "Au", "Au", "Au", "Au", "Cu", "Cu", "Cu", "Cu", "Au", "Au", "Au", "Au", "Cu", "Cu", "Cu", "Cu", "Au", "Au", "Au", "Au", "Cu", "Cu", "Cu", "Cu", "Au", "Au", "Au", "Au"], "positions_angstrom": [[-2.735, 2.131, 5.501], [-7.071, 0.762, 5.5], [-4.778, 1.052, 5.89], [-0.441, 1.838, 5.889], [-6.066, 4.835, 6.836], [-1.729, 3.838, 6.836], [-8.047, 3.65, 6.747], [-3.71, 5.022, 6.747], [-5.585, 2.498, 7.448], [-1.247, 0.392, 7.448], [-7.528, 1.122, 7.849], [-3.192, 1.768, 7.849], [-0.14, 4.674, 8.862], [-4.478, 3.999, 8.862], [-2.131, 3.388, 9.092], [-6.468, 5.285, 9.092], [-8.197, 2.441, 9.62], [-3.857, 0.447, 9.623], [-1.487, 1.096, 9.801], [-5.822, 1.791, 9.796], [-2.833, 4.629, 10.94], [-7.169, 4.039, 10.937], [-4.831, 3.341, 11.236], [-0.494, 5.323, 11.24], [-2.261, 2.292, 11.743], [-6.597, 0.596, 11.741], [-4.26, 1.091, 11.93], [-8.6, 1.795, 11.924], [-5.579, 4.729, 12.965], [-1.24, 3.934, 12.972], [-7.52, 3.401, 13.192], [-3.182, 5.261, 13.195], [-7.068, 6.89, 14.131], [-11.398, 7.547, 14.133], [-7.082, 4.579, 15.192], [-11.42, 4.076, 15.191], [-9.403, 5.787, 14.863], [-13.43, 5.909, 15.192], [-9.09, 8.525, 15.195], [-13.743, 8.649, 14.851], [-8.942, 7.068, 17.319], [-13.28, 7.362, 17.315], [-8.942, 4.444, 17.263], [-13.279, 4.202, 17.261], [-6.674, 5.812, 17.375], [-11.2, 5.773, 17.268], [-6.86, 8.655, 17.266], [-11.014, 8.615, 17.37], [-6.506, 7.212, 19.576], [-10.843, 7.212, 19.576], [-6.506, 4.321, 19.576], [-10.843, 4.321, 19.576], [-8.674, 5.767, 19.576], [-13.012, 5.767, 19.576], [-8.674, 8.658, 19.576], [-13.012, 8.658, 19.576], [-8.212, 7.212, 21.792], [-12.55, 7.212, 21.792], [-8.212, 4.321, 21.792], [-12.55, 4.321, 21.792], [-6.044, 5.767, 21.792], [-10.381, 5.767, 21.792], [-6.044, 8.658, 21.792], [-10.381, 8.658, 21.792]]}, "structure_relaxed_by_DFT": {"cell_angstrom": [[0.0, 5.782, 0.0], [-8.674, 0.0, 0.0], [0.0, 0.0, 27.293]], "elements": ["Ge", "Ge", "Ni", "Ni", "Ni", "Ni", "Ge", "Ge", "Ge", "Ge", "Ni", "Ni", "Ni", "Ni", "Ge", "Ge", "Ge", "Ge", "Ni", "Ni", "Ni", "Ni", "Ge", "Ge", "Ge", "Ge", "Ni", "Ni", "Ni", "Ni", "Ge", "Ge", "Cu", "Cu", "Cu", "Cu", "Au", "Au", "Au", "Au", "Cu", "Cu", "Cu", "Cu", "Au", "Au", "Au", "Au", "Cu", "Cu", "Cu", "Cu", "Au", "Au", "Au", "Au", "Cu", "Cu", "Cu", "Cu", "Au", "Au", "Au", "Au"], "positions_angstrom": [[-2.735, 2.131, 5.501], [-7.071, 0.762, 5.5], [-4.778, 1.052, 5.89], [-0.441, 1.838, 5.889], [-6.066, 4.835, 6.836], [-1.729, 3.838, 6.836], [-8.047, 3.65, 6.747], [-3.71, 5.022, 6.747], [-5.585, 2.498, 7.448], [-1.247, 0.392, 7.448], [-7.528, 1.122, 7.849], [-3.192, 1.768, 7.849], [-0.14, 4.674, 8.862], [-4.478, 3.999, 8.862], [-2.131, 3.388, 9.092], [-6.468, 5.285, 9.092], [-8.226, 2.441, 9.599], [-3.888, 0.448, 9.599], [-1.51, 1.091, 9.807], [-5.848, 1.797, 9.807], [-2.858, 4.642, 10.924], [-7.194, 4.026, 10.924], [-4.839, 3.34, 11.219], [-0.503, 5.326, 11.219], [-2.296, 2.316, 11.732], [-6.633, 0.568, 11.732], [-4.292, 1.09, 11.911], [-8.629, 1.794, 11.908], [-5.57, 4.72, 12.94], [-1.232, 3.943, 12.941], [-7.502, 3.375, 13.172], [-3.166, 5.285, 13.174], [-7.088, 6.894, 14.125], [-11.423, 7.544, 14.125], [-7.125, 4.6, 15.146], [-11.463, 4.052, 15.145], [-9.447, 5.788, 14.767], [-13.448, 5.908, 15.143], [-9.11, 8.527, 15.141], [-13.784, 8.647, 14.76], [-8.91, 7.045, 17.225], [-13.248, 7.387, 17.227], [-8.911, 4.474, 17.16], [-13.249, 4.174, 17.158], [-6.624, 5.805, 17.307], [-11.189, 5.781, 17.175], [-6.852, 8.649, 17.173], [-10.962, 8.626, 17.305], [-6.502, 7.216, 19.459], [-10.839, 7.216, 19.459], [-6.502, 4.325, 19.459], [-10.839, 4.325, 19.459], [-8.67, 5.77, 19.459], [-13.008, 5.77, 19.459], [-8.67, 8.661, 19.459], [-13.008, 8.661, 19.459], [-8.208, 7.216, 21.675], [-12.545, 7.216, 21.675], [-8.208, 4.325, 21.675], [-12.545, 4.325, 21.675], [-6.039, 5.77, 21.675], [-10.377, 5.77, 21.675], [-6.039, 8.661, 21.675], [-10.377, 8.661, 21.675]]}, "run_times": ["search of a film's placings with PET-MAD (64 atoms): 59 s on 16 vCPUs (AMD EPYC).", "r²SCAN+rVV10 relaxation of a slab, 5 runs (32 to 64 atoms): 38 to 481 s each on 16 vCPUs (AMD EPYC, Intel Xeon)."]}